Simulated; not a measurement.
{"formula": "Hf3AlN", "space_group": "Cmcm", "property": "plasma frequency and Fermi velocity", "method": {"name": "r²SCAN", "program": "The DFT code and BoltzTraP2 26.3.1", "known_error": "In our tests on 28 metals, its plasma frequencies missed the measured ones by 13% in the median and were mostly too high, most of all in the magnets Fe and FeSn, at 1.7 and 2.6 times the measured."}, "notes": ["BoltzTraP2 interpolated the bands from 551 irreducible k-points. The sums over the Fermi surface are at 300 K, without spin–orbit coupling. The plasma frequency is Drude's, unscreened. All electrons are taken to have one mean free path λ, which isn't calculated. Correlations that make electrons heavier are left out."], "structure": {"cell": {"a": 3.308, "b": 11.345, "c": 8.857}, "sites": [["Hf", "4c", 0, 0.0434, 0.25], ["Hf", "8f", 0, 0.3714, 0.0421], ["Al", "4c", 0, 0.7469, 0.25], ["N", "4a", 0, 0, 0]], "relaxed_in": "r²SCAN", "starting_structure": "a calculated one from the Materials Project"}, "values": {"plasma_frequency_eV": 3.94, "rms_fermi_velocity_1e5_m_per_s": 4.63, "resistivity_times_mean_free_path_1e-16_ohm_m2": 15.5, "lowest_plasma_frequency_eV": 1.89, "highest_plasma_frequency_eV": 5.64, "resistivity_times_mean_free_path_along_best_axis_1e-16_ohm_m2": 8.19, "resistivity_times_mean_free_path_along_worst_axis_1e-16_ohm_m2": 57.1}, "ground_state": {"method": "r²SCAN", "program": "dft", "energy_above_hull_meV_per_atom": 0, "magnetic_order": "none"}, "notes_on_the_results": {"notes": ["The plasma frequency is 5.64 eV along a, 3.36 along c and 1.89 along b, with a root mean square of 3.94.", "The resistivity times λ is 8.19 × 10⁻¹⁶ Ω m² along a, 18.7 along c and 57.1 along b, with a harmonic mean of 15.5."]}, "run_times": {"this_property": ["r²SCAN single point with band energies, 5 runs (10 atoms, 288 k-points): from 7 s (bands at 88 k-points) to 29 s (bands at 551 k-points) on 16 vCPUs, summing to 77 s.", "BoltzTraP2, band interpolation and Boltzmann transport, 3 runs (10 atoms, 7 bands): from 3 s (88 irreducible k-points) to 4 s (551 irreducible k-points) on 4 vCPUs (Intel Xeon), summing to 10 s.", "Together these used 21 vCPU-minutes."]}}